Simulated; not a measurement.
{"formula": "Ta3Au", "space_group": "Pm-3n", "property": "plasma frequency and Fermi velocity", "method": {"name": "r²SCAN", "program": "The DFT code and BoltzTraP2 26.3.1", "known_error": "In our tests on 28 metals, its plasma frequencies missed the measured ones by 13% in the median and were mostly too high, most of all in the magnets Fe and FeSn, at 1.7 and 2.6 times the measured."}, "notes": ["BoltzTraP2 interpolated the bands from 385 irreducible k-points. The sums over the Fermi surface are at 300 K, without spin–orbit coupling. The plasma frequency is Drude's, unscreened. All electrons are taken to have one mean free path λ, which isn't calculated. Correlations that make electrons heavier are left out.", "These are the figures of the magnetic order that is given, and can change much with that order."], "caution": "The crystal's structure or ground state is in some doubt; see the notes after the results.", "structure": {"cell": {"a": 5.21}, "sites": [["Ta", "6c", 0.25, 0, 0.5], ["Au", "2a", 0, 0, 0]], "relaxed_in": "r²SCAN", "starting_structure": "a measured one from the Crystallography Open Database"}, "values": {"plasma_frequency_eV": 4.0, "rms_fermi_velocity_1e5_m_per_s": 2.77, "resistivity_times_mean_free_path_1e-16_ohm_m2": 9.85, "spin_polarisation_of_current_percent": -3}, "ground_state": {"method": "r²SCAN", "program": "dft", "energy_above_hull_meV_per_atom": 54, "magnetic_order": "ferromagnetic", "kind_of_order_is_decided_in_this_method": false}, "notes_on_the_results": {"notes": ["The mean plasma frequency is 2.78 eV for the majority spin and 2.88 eV for the minority spin, which add in squares. In these sums the two spins have 0.70 and 0.71 states per eV and atom, with root-mean-square velocities of 2.73 and 2.80 × 10⁵ m/s. With one relaxation time, the current's spin polarisation is 3%, in favour of the minority spin.", "The remaining notes are on the crystal's structure and ground state.", "The magnetic order is undecided, since the lowest states are too close to rank with confidence. DFT often gives a metal weak moments that the real one lacks, so this one's may not be real."]}, "run_times": {"this_property": ["r²SCAN single point with band energies (8 atoms, 686 k-points, bands at 28 k-points, spin-polarised): 48 s on 4 vCPUs (AMD EPYC).", "r²SCAN single point with band energies, 6 runs (8 atoms, 686 k-points, spin-polarised): from 15 s (bands at 70 k-points) to 59 s (bands at 320 k-points) on 16 vCPUs, summing to 2.9 min.", "BoltzTraP2, band interpolation and Boltzmann transport, 4 runs (8 atoms, 12 bands): from 5 s (28 irreducible k-points) to 10 s (385 irreducible k-points) on 4 vCPUs (AMD EPYC), summing to 28 s.", "Together these used 52 vCPU-minutes."]}}